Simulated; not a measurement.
{"formula": "Rb6Ba4Cu12Se13", "space_group": "Im-3", "property": "orbital make-up of the electronic states", "method": {"name": "r²SCAN+rVV10, with Löwdin's projections of the states", "program": "our DFT code", "known_error": "In our tests on 61 crystals, our DFT code and VASP agreed within 0.05 eV on a centre and 1 point on a share nine times in ten, but another choice of orbitals often changes a share by 10 to 60% of itself, and typically moves a centre by 0.1 eV, or by 0.3 for an early metal's d and 0.7 for a metal's p."}, "notes": ["Our DFT code projects the states on free atoms' orbitals, made orthogonal by Löwdin's method, and our own script averages over energy, so counts and shares are approximate.", "A shell's centre is the mean energy of the middle 80% of its filled states, over all its element's atoms, and its marks are the means around their 10% and 90% points. Its count includes its share of the bonds, so a formally empty shell has one too.", "Energies are from the valence-band top, and states are counted down to −12 eV, or −17 for Rb 4p, Ba 5p and Se 4p. A shell may have gaps between its marks, so its centre is a mean and needn't be a level. Weight in a distant band can pull a mark far out, and the centre too.", "The shares of the highest filled and the lowest empty state are means over any states that are degenerate with them. Those within 0.3 eV can differ, since a flatter band nearby can outweigh that state.", "The empty d shell of Ba is projected on for the shares, and not for the counts.", "The d shell of Ba is wide enough to take in part of the neighbours' states, so its weight in the filled states can be too high.", "These states are calculated without spin–orbit coupling, which would split Ba 5p, Rb 4p and Se 4p.", "The remaining notes are on the crystal's structure and ground state.", "r²SCAN+rVV10 puts Cu's and Ag's filled d levels too high, so such a compound's gap is typically 0.6 to 1.1 eV too narrow, and can close."], "caution": "Some of these results are doubtful; see the notes after them.", "structure": {"cell": {"a": 12.062}, "sites": [["Rb", "12e", 0.1485, 0, 0.5], ["Ba", "8c", 0.25, 0.25, 0.25], ["Cu", "24g", 0, 0.1956, 0.1018], ["Se", "2a", 0, 0, 0], ["Se", "24g", 0, 0.1593, 0.2956]], "relaxed_in": "r²SCAN+rVV10", "starting_structure": "a measured one from the Crystallography Open Database"}, "values": {"filled_shells": {"Rb 4p": {"electrons_per_atom": 6.0, "centre_eV": -12.0, "lower_mark_eV": -12.4, "upper_mark_eV": -11.8}, "Ba 5p": {"electrons_per_atom": 6.0, "centre_eV": -13.22, "lower_mark_eV": -14.0, "upper_mark_eV": -12.3}, "Cu 3d": {"electrons_per_atom": 9.8, "centre_eV": -2.15, "lower_mark_eV": -3.7, "upper_mark_eV": -1.0}, "Se 4p": {"electrons_per_atom": 5.2, "centre_eV": -3.13, "lower_mark_eV": -5.2, "upper_mark_eV": -0.8}}, "shares_within_0.3_eV_of_the_valence_band_top_percent": {"Cu 3d": 47, "Se 4p": 46, "Ba 5d": 2, "the rest": 5}, "shares_within_0.3_eV_of_the_conduction_band_bottom_percent": {"Se 4p": 15, "Ba 5d": 2, "Cu 3d": 2, "the rest": 80}, "shares_of_the_highest_filled_state_percent": {"Se 4p": 51, "Cu 3d": 45, "the rest": 3}, "shares_of_the_lowest_empty_state_percent": {"Se 4p": 9, "Ba 5d": 3, "Cu 3d": 2, "the rest": 87}}, "ground_state": {"method": "r²SCAN+rVV10", "program": "our DFT code", "energy_above_hull_meV_per_atom": 26, "magnetic_order": "none"}, "notes_on_the_results": {"notes": ["The highest energy at which Rb 4p holds most of the states is −11.81 eV, and the next band begins 5.40 eV above that. The highest energy at which Ba 5p holds most of the states is −12.76 eV, with no empty range between that and the next filled states.", "The rest of the states lies in shells that aren't named, such as most elements' outer s, or in no orbital, as between the atoms. At the conduction-band bottom it is so large that the named shells are a poor description. Most metals' empty p shells aren't projected on, so their neighbours' counts and shares take in part of that weight."]}, "run_times": {"this_property": ["Our DFT code, r²SCAN+rVV10 single point with density of states, 2 runs (35 atoms, 3×3×3 k-mesh, 7×7×7 k-mesh for the density of states): 3.6 to 4.0 min each on 16 vCPUs (Intel Xeon).", "Of these, the runs added for the analysis of the shells (methods run: r²SCAN+rVV10) used 64 vCPU-minutes.", "Of these, the runs added for the analysis of the band edges (methods run: r²SCAN+rVV10) used 57 vCPU-minutes.", "A calculation may also rest on runs that weren't added for it."]}}